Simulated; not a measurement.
{"material": "P-3m1 SiTe₂(01-11) on C2/m Pt₃Si(10-1)", "family": "joints between two conductors", "design": {"substrate": "Pt3Si", "film": "SiTe2", "fit": 1}, "method": "One abrupt interface between two stoichiometric slabs in vacuum, at 0 K, with the film strained to the substrate. Indices are on the axes of each space group's standard setting. Each crystal was relaxed beforehand in r²SCAN+rVV10 in VASP. The learned potential PET-MAD ranked its faces and endings, and with D3 chose the arrangement, and but for magnetic metals and some other magnets set the film's thinning and inner displacements and each slab's far face, which DFT holds as they are. r²SCAN+rVV10 in our DFT code (PAW, 480 eV, dipole correction) relaxed up to 6 Å on each side of the interface, and the same atoms of each slab alone, for up to three pairs of endings. The values are those of the pair with the highest work of separation less the cost of its two cuts, which is the potential's less what the bare slabs gain in DFT.", "check_against_measurements": {"summary": "The works were compared with published values for 30 pairs. The 6 pairs of solid elements, whose values rest on estimated surface energies, were 0.27 J/m² off (root mean square), but the 24 of a metal on a carbide, nitride or boride, mostly measured as liquid drops and then raised by 28% (the median by which the solid metals' calculated surface energies exceed their liquids' measured surface tensions), were 1.3 J/m² too high on average, and their differences hardly beat predicting none (1.15 against 1.26 J/m²). The work functions of 41 faces, nearly all of elements, were 0.31 eV off, and 0.11 eV too low on average. Works between other compounds, and the distance, are unchecked. About a fifth of the library was added after this comparison: most of its magnets, ordered alloys and semimetals, every crystal of over 24 atoms, and those with Pr, Nd or a noble gas.", "properties": {"work of separation": {"bar": "missed, with an error in a change of 1.18 J/m², against a bar of 0.45 and 1.44 for predicting no change", "least_change_taken_as_resolved": "1.45 J/m²"}, "contact potential": {"bar": "missed, with an error in a change of 0.41 eV, against a bar of 0.30 and 0.82 for predicting no change", "least_change_taken_as_resolved": "0.45 eV"}}}, "warnings": ["Nothing tests how far the two crystals would react in time, or whether this interface could be grown. Other faces, endings or oxygen contents can give very different values."], "caution": "Some of these results are doubtful; see the notes after them.", "substrate": {"formula": "Pt3Si", "space_group": "C2/m", "lattice_lengths_A": [7.682, 7.844, 5.382], "face": "(10-1)", "cells_in_the_ending": 1, "outer_planes_before_relaxing": "Si, Pt at 0.3 Å, Pt₄ at 1.1 Å, Pt at 1.9 Å", "on_the_relaxed_bare_face": "each element's outermost atom lies at a depth of 0.0 Å for Si and 0.4 Å for Pt", "bare_work_function_eV": 5.24}, "film": {"formula": "SiTe2", "space_group": "P-3m1", "lattice_lengths_A": [3.786, 3.786, 6.783], "face": "(01-11)", "cells_in_the_ending": 1, "outer_planes_before_relaxing": "SiTe, Te at 0.6 Å, SiTe at 3.1 Å", "on_the_relaxed_bare_face": "each element's outermost atom lies at a depth of 0.0 Å for Te and 1.0 Å for Si", "note": "The lattice lengths are the unstrained crystal's, and the bare levels the strained film's.", "bare_work_function_eV": 4.74}, "fit": "3 cells of SiTe₂(01-11) on 2 of Pt₃Si(10-1), with [1-101] along [1-11], in 88.1 Å² and 116 atoms; the film is strained by +4.1% and −1.1% in the plane and −0.4% along its normal", "values": {"work_of_separation_J_per_m2": 1.66, "shortest_distance_across_A": 2.3, "contact_potential_eV": -0.5}, "standard_errors": {}, "definitions": {"work_of_separation_J_per_m2": "The energy to part the interface into two relaxed slabs, with the film still strained.", "shortest_distance_across_A": "The shortest distance between an atom of the substrate and one of the film.", "contact_potential_eV": "The film's work function less the substrate's, on the bare faces that join."}, "search": ["the learned potential PET-MAD, with D3's dispersion, relaxed 32 placings, and has a work of separation of 1.76 J/m² for this one", "Pt₃Si ends, before relaxing and in one cell of its face, in Si, Pt at 0.3 Å, Pt₄ at 1.1 Å, Pt at 1.9 Å", "SiTe₂ ends, before relaxing and in one cell of its face, in SiTe, Te at 0.6 Å, SiTe at 3.1 Å"], "other_endings": [], "bonding": "shortest distance across 2.30 Å (Si–Pt, the film's atom first); contacts within 1.17 times their covalent radii and 0.7 Å of both atoms' shortest: Si–Pt 6.8 per nm² at 2.30–2.65 Å, Te–Pt 12.5 per nm² at 2.60–3.09 Å, Te–Si 3.4 per nm² at 2.64–2.83 Å", "structure": {"cell_A": [[5.617, 7.844, 0.0], [-5.617, 7.844, 0.0], [0.0, 0.0, 38.4]], "symbols": "Si Pt Pt Pt Pt Pt Pt Si Si Pt Pt Pt Pt Pt Pt Si Si Pt Pt Pt Pt Pt Pt Si Si Pt Pt Pt Pt Pt Pt Si Si Pt Pt Pt Pt Pt Pt Si Si Pt Pt Pt Pt Pt Pt Si Si Pt Pt Pt Pt Pt Pt Si Si Pt Pt Pt Pt Pt Pt Si Si Pt Pt Pt Pt Pt Pt Si Si Pt Pt Pt Pt Pt Pt Si Te Si Te Te Si Te Te Si Te Te Si Te Te Si Te Te Si Te Te Si Te Te Si Te Te Si Te Te Si Te Te Si Te Te Si Te", "substrate_atoms": 80, "positions_from_the_learned_potential_A": [[-4.26, 7.85, 7.01], [-1.51, 11.77, 7.37], [-0.25, 9.32, 7.93], [-0.25, 14.21, 7.93], [2.57, 6.06, 7.89], [-3.05, 9.63, 7.89], [0.97, 3.92, 8.75], [-1.84, 7.84, 8.95], [-1.33, 11.77, 9.58], [-4.21, 7.85, 9.84], [2.63, 5.35, 10.61], [-2.99, 10.34, 10.61], [-0.16, 9.97, 10.65], [-0.16, 13.56, 10.65], [-1.78, 7.85, 11.33], [1.05, 3.93, 11.74], [-4.17, 7.84, 12.18], [-1.36, 11.77, 12.52], [-0.13, 9.28, 13.3], [-0.13, 14.25, 13.3], [2.67, 6.07, 13.3], [-2.94, 9.62, 13.3], [1.1, 3.92, 14.08], [-1.73, 7.84, 14.4], [-1.27, 11.78, 14.88], [-4.11, 7.84, 15.23], [2.71, 5.33, 16.04], [-2.87, 10.35, 15.95], [-0.05, 10.0, 16.0], [-0.09, 13.54, 16.01], [3.88, 7.83, 16.7], [1.18, 3.87, 17.19], [-3.97, 7.64, 17.59], [-1.15, 11.73, 17.89], [-0.05, 1.32, 18.46], [-0.04, 6.42, 18.65], [2.8, 5.95, 18.75], [-2.98, 9.73, 18.68], [0.87, 3.95, 19.64], [-1.86, 7.84, 19.52], [1.35, 7.85, 7.01], [-1.51, 3.92, 7.37], [-0.25, 1.48, 7.93], [-0.25, 6.37, 7.93], [-3.05, 6.06, 7.89], [2.57, 9.63, 7.89], [0.97, 11.77, 8.75], [3.78, 7.84, 8.95], [-1.33, 3.92, 9.58], [1.41, 7.85, 9.84], [-2.99, 5.35, 10.61], [2.63, 10.34, 10.61], [-0.16, 2.13, 10.65], [-0.16, 5.72, 10.65], [3.83, 7.85, 11.33], [1.05, 11.77, 11.74], [1.45, 7.84, 12.18], [-1.36, 3.92, 12.52], [-0.13, 1.44, 13.3], [-0.13, 6.4, 13.3], [-2.94, 6.07, 13.3], [2.67, 9.62, 13.3], [1.1, 11.77, 14.08], [3.9, 7.85, 14.37], [-1.33, 4.05, 14.88], [1.51, 7.86, 15.2], [-2.96, 5.37, 16.21], [2.72, 10.4, 15.89], [-0.1, 2.17, 15.9], [-0.07, 5.74, 16.0], [-1.7, 7.88, 16.74], [1.17, 11.68, 17.37], [1.57, 7.77, 17.54], [-1.16, 3.93, 17.78], [-0.05, 9.2, 18.66], [-0.07, 14.23, 18.68], [-2.92, 5.78, 19.11], [2.72, 9.8, 18.55], [0.68, 11.39, 20.0], [3.84, 7.92, 19.51], [0.94, 2.07, 31.39], [-2.8, 8.6, 30.33], [-3.45, 6.17, 30.53], [-2.2, 8.59, 27.86], [-3.84, 6.45, 27.78], [-2.01, 4.57, 27.57], [-4.24, 7.05, 25.02], [-1.39, 4.4, 25.1], [-1.23, 11.1, 24.0], [-1.28, 4.74, 21.04], [0.72, 1.84, 20.57], [-2.81, 8.87, 21.82], [-0.93, 9.91, 31.39], [0.94, 8.6, 30.33], [0.29, 6.17, 30.53], [1.55, 8.59, 27.86], [-0.1, 6.45, 27.78], [1.73, 4.57, 27.57], [-0.57, 6.78, 24.8], [1.53, 5.33, 25.15], [2.29, 11.02, 24.15], [2.65, 5.06, 21.23], [-1.18, 11.05, 21.39], [0.44, 7.82, 20.98], [2.81, 9.91, 31.39], [4.69, 8.6, 30.33], [4.04, 6.17, 30.53], [-0.33, 0.75, 27.86], [3.65, 6.45, 27.78], [-0.14, 12.41, 27.57], [3.36, 6.96, 25.06], [0.51, 12.56, 25.08], [0.64, 3.16, 24.2], [0.88, 13.77, 21.12], [2.77, 10.58, 20.74], [4.21, 8.7, 22.0]], "relaxed_positions_A": [[-4.26, 7.85, 7.01], [-1.51, 11.77, 7.37], [-0.25, 9.32, 7.93], [-0.25, 14.21, 7.93], [2.57, 6.06, 7.89], [-3.05, 9.63, 7.89], [0.97, 3.92, 8.75], [-1.84, 7.84, 8.95], [-1.33, 11.77, 9.58], [-4.21, 7.85, 9.84], [2.63, 5.35, 10.61], [-2.99, 10.34, 10.61], [-0.16, 9.97, 10.65], [-0.16, 13.56, 10.65], [-1.78, 7.85, 11.33], [1.05, 3.93, 11.74], [-4.17, 7.84, 12.18], [-1.36, 11.77, 12.52], [-0.13, 9.28, 13.3], [-0.13, 14.25, 13.3], [2.67, 6.07, 13.3], [-2.94, 9.62, 13.3], [1.1, 3.92, 14.08], [-1.73, 7.84, 14.42], [-1.23, 11.79, 14.9], [-4.09, 7.84, 15.22], [2.73, 5.34, 16.04], [-2.85, 10.36, 15.93], [-0.04, 9.93, 15.96], [-0.07, 13.6, 15.95], [3.93, 7.81, 16.73], [1.22, 3.87, 17.19], [-3.94, 7.7, 17.58], [-1.0, 11.78, 17.76], [0.03, 1.36, 18.48], [0.02, 6.53, 18.68], [2.86, 5.97, 18.77], [-2.86, 9.83, 18.63], [0.95, 3.99, 19.67], [-1.77, 8.1, 19.75], [1.35, 7.85, 7.01], [-1.51, 3.92, 7.37], [-0.25, 1.48, 7.93], [-0.25, 6.37, 7.93], [-3.05, 6.06, 7.89], [2.57, 9.63, 7.89], [0.97, 11.77, 8.75], [3.78, 7.84, 8.95], [-1.33, 3.92, 9.58], [1.41, 7.85, 9.84], [-2.99, 5.35, 10.61], [2.63, 10.34, 10.61], [-0.16, 2.13, 10.65], [-0.16, 5.72, 10.65], [3.83, 7.85, 11.33], [1.05, 11.77, 11.74], [1.45, 7.84, 12.18], [-1.36, 3.92, 12.52], [-0.13, 1.44, 13.3], [-0.13, 6.4, 13.3], [-2.94, 6.07, 13.3], [2.67, 9.62, 13.3], [1.1, 11.77, 14.08], [3.9, 7.84, 14.39], [-1.29, 4.06, 14.88], [1.54, 7.84, 15.2], [-2.98, 5.3, 16.19], [2.77, 10.35, 15.87], [-0.07, 2.16, 15.91], [-0.05, 5.76, 16.01], [-1.7, 7.86, 16.78], [1.28, 11.5, 17.39], [1.61, 7.8, 17.55], [-1.1, 3.97, 17.78], [0.07, 9.35, 18.66], [-0.0, 14.18, 18.66], [-2.72, 6.07, 19.02], [2.88, 9.78, 18.52], [0.62, 10.81, 21.15], [3.99, 7.87, 19.57], [0.8, 2.14, 31.62], [-2.94, 8.67, 30.56], [-3.59, 6.24, 30.77], [-2.34, 8.66, 28.1], [-3.98, 6.52, 28.01], [-2.15, 4.64, 27.8], [-4.52, 7.08, 25.24], [-1.63, 4.47, 25.29], [-1.62, 11.14, 24.58], [-1.24, 4.82, 20.92], [0.93, 1.86, 20.54], [-2.99, 8.83, 22.2], [-1.07, 9.98, 31.62], [0.81, 8.67, 30.56], [0.16, 6.24, 30.77], [1.41, 8.66, 28.1], [-0.24, 6.52, 28.01], [1.59, 4.64, 27.8], [-0.76, 6.83, 24.94], [1.35, 5.39, 25.36], [2.09, 11.05, 24.3], [2.57, 5.16, 21.33], [-1.52, 11.01, 22.01], [0.47, 8.17, 21.16], [2.67, 9.98, 31.62], [4.55, 8.67, 30.56], [3.9, 6.24, 30.77], [-0.46, 0.82, 28.1], [3.51, 6.52, 28.01], [-0.28, 12.49, 27.8], [3.13, 7.08, 25.24], [0.34, 12.54, 25.3], [0.4, 3.23, 24.39], [0.98, 13.39, 20.95], [2.89, 10.54, 20.69], [4.36, 8.8, 22.02]], "largest_force_eV_per_A": 0.024}, "notes_on_the_results": {"warnings": ["The joined cell has rearranged, moving an atom of Pt in Pt₃Si by 2.0 Å and an atom of Si in SiTe₂ by 2.7 Å, and another search could end elsewhere.", "The crystals have begun to react or mix, and the values include that. These atoms have lost at least half of their shortest bonds to their own crystal, and are bonded to the other: 1 Pt of Pt₃Si (from Si to Si), 4 Te of SiTe₂ (from Si to Pt) and 1 Si of SiTe₂ (from Te to Pt).", "In the joined cell, through much of the slab of SiTe₂, some distances between neighbours have changed by about 0.6 Å beyond any strain, so it may no longer have the structure that is named."]}, "run_times": ["structure search with the learned potential PET-MAD and D3 (116 atoms): 186 s on 16 vCPUs (Intel Xeon).", "r²SCAN+rVV10 relaxation of a slab in our DFT code, 3 runs (36 to 116 atoms): 43 to 316 s each on 16 vCPUs (AMD EPYC).", "r²SCAN+rVV10 single point of a slab in our DFT code, 3 runs (36 to 116 atoms): 43 to 227 s each on 16 vCPUs (AMD EPYC)."]}